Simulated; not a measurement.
{"formula": "C10H12IN3O", "space_group": "P-1", "property": "electric field gradients and quadrupole couplings", "method": {"name": "r²SCAN+rVV10", "program": "dft", "known_error": "In our tests on 74 crystals, 83 quadrupole couplings of various elements lay typically 10% from the measured ones, and within 25% four times in five, though small ones can be far off."}, "notes": ["The gradients are for atoms at rest. Vzz is the tensor's principal value of largest size. A coupling is the size of eQVzz/h, for the isotope's tabulated quadrupole moment Q (Stone, IAEA, INDC(NDS)-0833, 2021). A site's number counts its element's sites in the structure's order.", "Spin–orbit coupling is left out, which can move the gradients at and beside I. In our tests it moved some heavy elements' by next to nothing, and Bi's in Bi₂Se₃ by over half.", "Our tests had no ²H, and no ¹⁴N in a molecule. Where water or a CH₃, NH₃ or NH₄ group turns, a measured coupling is an average, and can be far smaller.", "The remaining notes are on the crystal's structure and ground state.", "In a crystal of molecules, the gap in r²SCAN+rVV10 was typically 35 to 45% narrower than by G₀W₀ in our tests.", "With spin–orbit coupling a gap in r²SCAN+rVV10 is usually too narrow, so it needn't be nearer the real one than the gap without."], "structure": {"cell": {"a": 7.206, "b": 8.804, "c": 9.414, "alpha": 104.17, "beta": 106.82, "gamma": 92.13}, "sites": [["C", "2i", 0.101, 0.331, 0.2933], ["C", "2i", 0.1201, 0.215, 0.1692], ["C", "2i", 0.1337, 0.2995, 0.4346], ["C", "2i", 0.1714, 0.0712, 0.1929], ["C", "2i", 0.1827, 0.1494, 0.4462], ["C", "2i", 0.271, 0.9837, 0.6263], ["C", "2i", 0.3031, 0.9738, 0.7782], ["C", "2i", 0.3616, 0.8384, 0.8157], ["C", "2i", 0.3599, 0.725, 0.5582], ["C", "2i", 0.3906, 0.7106, 0.7042], ["H", "2i", -0.0069, 0.3365, 0.8272], ["H", "2i", 0.0601, 0.4446, 0.278], ["H", "2i", 0.0965, 0.2375, 0.0577], ["H", "2i", 0.1214, 0.3856, 0.5349], ["H", "2i", 0.1902, 0.9763, 0.1015], ["H", "2i", 0.1896, 0.2025, 0.674], ["H", "2i", 0.2074, 0.4158, 0.8948], ["H", "2i", 0.2772, 0.8725, 0.4117], ["H", "2i", 0.2793, 0.0746, 0.8608], ["H", "2i", 0.384, 0.8276, 0.9317], ["H", "2i", 0.379, 0.6357, 0.4631], ["H", "2i", 0.4388, 0.6039, 0.7337], ["O", "2i", 0.1198, 0.3348, 0.8085], ["N", "2i", 0.2019, 0.0376, 0.3284], ["N", "2i", 0.2106, 0.1149, 0.5862], ["N", "2i", 0.301, 0.8589, 0.522], ["I", "2i", 0.3405, 0.6443, 0.142]], "relaxed_in": "r²SCAN+rVV10", "starting_structure": "a measured one from the Crystallography Open Database"}, "values": {"sites": {"C1": {"Vzz_1e21_V_per_m2": 3.98, "asymmetry": 0.02}, "C2": {"Vzz_1e21_V_per_m2": 2.67, "asymmetry": 0.04}, "C3": {"Vzz_1e21_V_per_m2": 2.13, "asymmetry": 0.45}, "C4": {"Vzz_1e21_V_per_m2": 3.1, "asymmetry": 0.77}, "C5": {"Vzz_1e21_V_per_m2": -2.41, "asymmetry": 0.44}, "C6": {"Vzz_1e21_V_per_m2": -2.53, "asymmetry": 0.47}, "C7": {"Vzz_1e21_V_per_m2": 2.16, "asymmetry": 0.64}, "C8": {"Vzz_1e21_V_per_m2": 4.27, "asymmetry": 0.11}, "C9": {"Vzz_1e21_V_per_m2": -3.49, "asymmetry": 0.53}, "C10": {"Vzz_1e21_V_per_m2": 2.66, "asymmetry": 0.22}, "H1": {"Vzz_1e21_V_per_m2": 3.64, "asymmetry": 0.12, "isotope": "2H", "quadrupole_coupling_size_MHz": 0.251, "highest_NQR_line_MHz": 0.196}, "H2": {"Vzz_1e21_V_per_m2": 2.79, "asymmetry": 0.05, "isotope": "2H", "quadrupole_coupling_size_MHz": 0.193, "highest_NQR_line_MHz": 0.147}, "H3": {"Vzz_1e21_V_per_m2": 2.87, "asymmetry": 0.07, "isotope": "2H", "quadrupole_coupling_size_MHz": 0.198, "highest_NQR_line_MHz": 0.152}, "H4": {"Vzz_1e21_V_per_m2": 2.84, "asymmetry": 0.08, "isotope": "2H", "quadrupole_coupling_size_MHz": 0.196, "highest_NQR_line_MHz": 0.151}, "H5": {"Vzz_1e21_V_per_m2": 2.77, "asymmetry": 0.06, "isotope": "2H", "quadrupole_coupling_size_MHz": 0.192, "highest_NQR_line_MHz": 0.146}, "H6": {"Vzz_1e21_V_per_m2": 2.48, "asymmetry": 0.26, "isotope": "2H", "quadrupole_coupling_size_MHz": 0.171, "highest_NQR_line_MHz": 0.14}, "H7": {"Vzz_1e21_V_per_m2": 3.78, "asymmetry": 0.12, "isotope": "2H", "quadrupole_coupling_size_MHz": 0.261, "highest_NQR_line_MHz": 0.203}, "H8": {"Vzz_1e21_V_per_m2": 2.49, "asymmetry": 0.12, "isotope": "2H", "quadrupole_coupling_size_MHz": 0.172, "highest_NQR_line_MHz": 0.135}, "H9": {"Vzz_1e21_V_per_m2": 2.84, "asymmetry": 0.08, "isotope": "2H", "quadrupole_coupling_size_MHz": 0.196, "highest_NQR_line_MHz": 0.151}, "H10": {"Vzz_1e21_V_per_m2": 2.7, "asymmetry": 0.04, "isotope": "2H", "quadrupole_coupling_size_MHz": 0.186, "highest_NQR_line_MHz": 0.142}, "H11": {"Vzz_1e21_V_per_m2": 2.74, "asymmetry": 0.07, "isotope": "2H", "quadrupole_coupling_size_MHz": 0.189, "highest_NQR_line_MHz": 0.146}, "H12": {"Vzz_1e21_V_per_m2": 2.74, "asymmetry": 0.07, "isotope": "2H", "quadrupole_coupling_size_MHz": 0.19, "highest_NQR_line_MHz": 0.146}, "O": {"Vzz_1e21_V_per_m2": -14.4, "asymmetry": 0.76, "isotope": "17O", "quadrupole_coupling_size_MHz": 8.89, "highest_NQR_line_MHz": 2.44}, "N1": {"Vzz_1e21_V_per_m2": -8.4, "asymmetry": 0.02, "isotope": "14N", "quadrupole_coupling_size_MHz": 4.15, "highest_NQR_line_MHz": 3.14}, "N2": {"Vzz_1e21_V_per_m2": -6.7, "asymmetry": 0.68, "isotope": "14N", "quadrupole_coupling_size_MHz": 3.31, "highest_NQR_line_MHz": 3.05}, "N3": {"Vzz_1e21_V_per_m2": 3.51, "asymmetry": 0.65, "isotope": "14N", "quadrupole_coupling_size_MHz": 1.73, "highest_NQR_line_MHz": 1.58}, "I": {"Vzz_1e21_V_per_m2": -4.21, "asymmetry": 0.45, "Vzz_axis": "at 89° to the line to its nearest atom, an H", "isotope": "127I", "quadrupole_coupling_size_MHz": 70.1, "highest_NQR_line_MHz": 20.3}}}, "ground_state": {"method": "r²SCAN+rVV10", "program": "dft", "energy_above_hull_meV_per_atom": 166, "magnetic_order": "none"}, "notes_on_the_results": {"notes": ["By Löwdin's projections, I's p orbital along the axis of Vzz holds 1.92 electrons, and the two across it 1.88 each on average. These counts move charge from anions to cations, so they compare only between sites with like neighbours, and to about 0.03 electron. In our tests an imbalance of under 0.2 electron followed the gradient poorly."]}, "run_times": {"this_property": ["r²SCAN+rVV10 single point with electric field gradients (54 atoms, 80 k-points): 28 s on 16 vCPUs (Intel Xeon).", "r²SCAN+rVV10 single point (54 atoms, 80 k-points): 72 s on 16 vCPUs (Intel Xeon).", "Together these used 27 vCPU-minutes."]}}